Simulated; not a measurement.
{"material": "amorphous SiO₂/largely crystalline HfO₂ with an oxide layer of 75% Dy and 25% Zr", "family": "dipole layers between amorphous silica and largely crystalline hafnia", "design": {"dopant": "Dy", "codopant": "Zr", "share": 25}, "added_cations_1e14_per_cm2": {"Dy": 5.44, "Zr": 1.81}, "method": "Learned potentials made this structure. NEP89 quenched the two films, and PET-MAD relaxed them, and then, with every mass set to 25 u, melted the middle of the stack at 5000 K, held it at 3200 K for 4.5 ps, cooled it to 1400 K in 9 ps and then to 100 K, and relaxed it. r²SCAN in our DFT code at 500 eV (PAW, Γ point, dipole correction) then relaxed it for up to 12 steps, towards 0.12 eV/Å. Atoms tagged 0 stayed where the potentials put them, and those tagged 2 moved as one body. The undoped stacks' and crystalline oxides' values were calculated beforehand in our DFT code, with the same PAW files. A threshold shift is the vacuum step of a blank, which is the same stack with a layer of HfO₂, less this stack's. The learned potential is poor for open 4f shells, so it melted Y in place of Dy, and only the DFT relaxation tells the two apart. There Dy is trivalent, with its 4f electrons held in the core, so their levels are left out of the gap.", "check_against_measurements": "This method missed its check: for six elements, differences between mean shifts were 0.32 V off, where 0.25 was allowed and predicting no change gives 0.44. That supports a large change's direction, and not its size. The other quantities are unchecked. Measured with Dy alone, in other stacks: about −0.25 V from a 1 nm cap, of which an unknown share reached the interface (Van Elshocht et al., Journal of Vacuum Science and Technology B 27, 209, 2009). No measured shift was compared for Zr.", "limits": "There is no silicon channel, gate metal or fixed charge, and the layer was put at the interface by hand. The potentials have no explicit long-range electrostatics. PET-MAD's energies favour large dipoles more than r²SCAN's do, so it probably exaggerates differences between layers. The slab's free faces can set its gap. The melt's height is fixed by an assumed volume for each oxide, which the added thickness mostly repeats.", "note": "This is one small glass. Its step scatters from glass to glass by 0.6 to 1.2 V, depending on the layer, so only the mean of many is a prediction. A state's shares are as our DFT code divides it among the atoms, and another division would give other shares.", "caution": "Some of these results are doubtful; see the notes after them.", "zero_of_the_shifts": "The blank only adds HfO₂ to HfO₂, which should shift nothing, yet its vacuum step lies 0.26 ± 0.05 V from that of the stack with no layer, for an unknown cause. So the zero of these shifts is unsure by about that much, and those from the blank were mostly more negative than the measured ones.", "threshold_shift_of_all_cells_V": {"mean": -0.361, "standard_error": 0.074, "cells": 127, "mean_from_the_stack_with_no_layer": -0.1}, "r2SCAN": {"vacuum_step_hafnia_less_silica_eV": -0.425, "slab_gap_eV": 4.516, "highest_filled_state_shares": {"Si": 0.0, "O": 0.95, "Hf": 0.03, "Dy": 0.01, "Zr": 0.01}, "lowest_empty_state_shares": {"Si": 0.0, "O": 0.4, "Hf": 0.6, "Dy": 0.0, "Zr": 0.0}, "threshold_shift_V": -0.816, "largest_force_left_eV_per_angstrom": 0.208, "dopants": {"Dy": {"effective_coordination_number": 5.34, "oxygen_bond_angstrom": 2.248, "share_of_its_oxygens_on_Si": 0.32, "share_of_its_oxygens_on_Hf": 0.52}, "Zr": {"effective_coordination_number": 4.05, "oxygen_bond_angstrom": 1.998, "share_of_its_oxygens_on_Si": 0.3, "share_of_its_oxygens_on_Hf": 0.4}}, "Si_O_Si_bridges": 45, "oxygens_on_one_Si": 6, "O_O_bonds": 0}, "structure_from_the_learned_potentials": {"cell_angstrom": [10.5, 10.5, 29.0], "elements": "Si Si O O O O Si Si O Si Si Si O O Si O O O O O Si Si Si O Si Si O O Si Si O Si O O O O O Si Si O O O O O O O O O O O Si O Si O O O Si O O O Si O O O O O O O O Si Si O O O O O Hf Hf Hf O O O Hf O O O O O Hf O Hf O Hf O O O O Hf O O Hf O Hf Hf Hf O O Hf Hf O Hf O O O O O Hf O O O O O Hf Hf Hf O Hf O Hf O O O O O O Hf O O O O O Hf O Hf O O O Dy O O O O O O O Dy Zr Dy Dy Dy O Dy Zr O O", "tags": "111011101000100000101010100111110001000011100110010010100101111001100101112111111212122221212121122212221112112222121112212121122211112222221121111111111111111111111", "positions_angstrom": [[3.073, 0.977, 12.251], [8.074, 1.064, 9.201], [1.97, 5.738, 9.534], [2.651, 1.291, 7.185], [3.984, 10.392, 13.057], [3.502, 4.235, 18.072], [4.456, 8.85, 12.594], [8.625, 1.405, 6.075], [0.273, 5.419, 11.81], [2.862, 2.906, 7.115], [1.826, 6.92, 8.468], [10.411, 3.842, 6.026], [8.638, 7.637, 18.066], [6.499, 3.457, 7.349], [7.624, 4.631, 7.393], [4.256, 3.054, 6.194], [7.015, 5.874, 6.569], [8.949, 10.359, 5.653], [7.161, 6.681, 12.539], [7.37, 8.236, 5.527], [8.774, 0.132, 12.138], [3.783, 0.12, 7.222], [2.712, 4.362, 9.892], [3.461, 9.398, 6.191], [7.284, 8.116, 11.743], [7.291, 8.768, 8.733], [8.755, 1.414, 7.718], [3.021, 4.49, 13.494], [0.352, 1.668, 13.505], [8.075, 3.822, 10.085], [0.082, 3.064, 12.721], [7.074, 5.097, 12.822], [2.096, 7.242, 5.322], [6.136, 8.044, 7.843], [7.091, 1.838, 5.589], [7.832, 4.451, 14.097], [9.135, 4.276, 6.938], [0.604, 6.722, 5.809], [6.324, 7.329, 6.38], [3.176, 3.6, 8.574], [5.569, 4.337, 12.998], [1.981, 1.355, 13.46], [7.347, 2.428, 9.703], [7.843, 4.937, 8.956], [9.776, 2.42, 5.443], [7.43, 7.948, 10.127], [1.769, 8.369, 9.333], [1.421, 3.504, 6.608], [3.222, 7.095, 7.645], [10.266, 0.399, 12.722], [3.409, 7.758, 6.167], [8.639, 8.682, 7.774], [0.25, 3.891, 11.331], [4.869, 7.239, 5.658], [3.658, 8.542, 11.165], [10.0, 7.893, 5.544], [8.78, 8.806, 6.126], [2.514, 0.289, 10.874], [7.026, 10.352, 8.981], [3.982, 2.337, 12.11], [4.081, 3.959, 12.384], [1.676, 3.422, 10.709], [3.925, 4.674, 10.935], [5.224, 0.85, 6.998], [3.758, 9.966, 8.683], [7.576, 4.338, 11.501], [9.659, 3.52, 10.217], [0.204, 5.249, 5.189], [0.657, 6.54, 7.427], [2.908, 9.395, 9.983], [5.748, 2.313, 6.477], [8.886, 0.585, 10.549], [3.482, 7.717, 18.186], [3.686, 2.459, 19.851], [7.924, 2.476, 23.806], [5.402, 5.651, 15.941], [7.446, 5.98, 18.466], [4.836, 4.189, 19.694], [4.83, 7.733, 19.713], [10.201, 9.615, 15.568], [8.838, 0.624, 17.873], [2.674, 5.981, 23.8], [10.058, 7.724, 19.634], [10.366, 2.479, 23.749], [6.224, 2.472, 20.137], [7.926, 5.975, 23.801], [2.667, 9.48, 23.803], [10.319, 7.732, 21.792], [9.07, 7.728, 23.378], [7.744, 2.364, 16.126], [6.483, 9.476, 22.278], [0.924, 2.503, 20.117], [9.071, 0.725, 23.381], [0.941, 4.252, 18.145], [7.597, 4.223, 21.989], [6.096, 7.684, 18.072], [6.288, 0.761, 18.239], [3.818, 0.727, 23.379], [5.07, 0.726, 21.794], [7.599, 0.724, 21.993], [2.205, 2.486, 18.374], [5.07, 7.725, 21.792], [3.818, 7.729, 23.376], [3.82, 4.228, 23.38], [10.106, 0.694, 19.635], [6.223, 9.416, 20.084], [3.707, 5.94, 19.912], [1.234, 5.981, 22.273], [7.434, 9.396, 18.314], [6.233, 6.01, 20.118], [6.484, 5.975, 22.278], [7.598, 7.727, 21.991], [5.07, 4.226, 21.796], [10.321, 0.727, 21.793], [0.958, 9.435, 20.1], [10.366, 5.98, 23.746], [2.287, 5.967, 18.396], [7.296, 9.634, 16.274], [1.029, 0.711, 18.224], [2.348, 7.731, 21.984], [2.349, 0.73, 21.987], [3.707, 9.532, 19.891], [6.483, 2.473, 22.279], [7.426, 2.466, 18.281], [1.231, 9.481, 22.274], [8.938, 9.483, 19.792], [4.86, 0.754, 19.661], [10.362, 9.481, 23.748], [1.234, 2.479, 22.275], [2.672, 2.48, 23.804], [8.934, 2.491, 19.635], [0.925, 7.726, 18.086], [8.747, 4.409, 17.793], [2.596, 6.163, 16.274], [5.108, 9.476, 23.746], [9.071, 4.224, 23.376], [5.114, 2.476, 23.752], [5.116, 5.98, 23.752], [7.919, 9.476, 23.811], [2.348, 4.229, 21.989], [0.951, 5.999, 20.085], [10.094, 4.242, 19.631], [10.32, 4.225, 21.79], [2.308, 9.506, 18.401], [4.754, 2.269, 15.128], [3.543, 0.733, 17.952], [10.188, 1.948, 14.949], [6.624, 2.466, 14.231], [0.085, 5.644, 15.035], [8.538, 9.016, 12.234], [2.58, 9.288, 16.312], [2.264, 2.57, 16.346], [5.985, 8.994, 12.07], [6.265, 4.178, 18.242], [4.386, 7.94, 13.881], [9.4, 3.98, 15.714], [1.308, 5.776, 13.499], [0.88, 7.882, 15.767], [3.201, 0.831, 15.626], [3.827, 4.244, 15.827], [1.532, 7.593, 13.707], [4.51, 7.499, 16.054], [8.792, 0.328, 15.84], [7.781, 0.922, 13.169], [8.901, 5.927, 19.895]]}, "structure_after_r2SCAN": {"cell_angstrom": [10.5, 10.5, 29.0], "elements": "Si Si O O O O Si Si O Si Si Si O O Si O O O O O Si Si Si O Si Si O O Si Si O Si O O O O O Si Si O O O O O O O O O O O Si O Si O O O Si O O O Si O O O O O O O O Si Si O O O O O Hf Hf Hf O O O Hf O O O O O Hf O Hf O Hf O O O O Hf O O Hf O Hf Hf Hf O O Hf Hf O Hf O O O O O Hf O O O O O Hf Hf Hf O Hf O Hf O O O O O O Hf O O O O O Hf O Hf O O O Dy O O O O O O O Dy Zr Dy Dy Dy O Dy Zr O O", "tags": "111011101000100000101010100111110001000011100110010010100101111001100101112111111212122221212121122212221112112222121112212121122211112222221121111111111111111111111", "positions_angstrom": [[3.141, 0.959, 12.102], [8.112, 1.036, 9.192], [1.946, 5.722, 9.516], [2.651, 1.291, 7.185], [4.031, 10.342, 12.909], [2.967, 4.089, 17.682], [4.536, 8.82, 12.405], [8.625, 1.405, 6.075], [0.453, 5.272, 11.886], [2.862, 2.906, 7.115], [1.826, 6.92, 8.468], [10.411, 3.842, 6.026], [8.095, 7.434, 17.474], [6.499, 3.457, 7.349], [7.624, 4.631, 7.393], [4.256, 3.054, 6.194], [7.015, 5.874, 6.569], [8.949, 10.359, 5.653], [7.191, 6.663, 12.462], [7.37, 8.236, 5.527], [8.968, -0.028, 12.01], [3.783, 0.12, 7.222], [2.707, 4.363, 9.881], [3.461, 9.398, 6.191], [7.346, 8.076, 11.667], [7.291, 8.768, 8.733], [8.755, 1.414, 7.718], [3.174, 4.309, 13.41], [0.402, 1.522, 13.374], [8.196, 3.815, 10.045], [-0.027, 2.86, 12.565], [7.164, 5.09, 12.749], [2.096, 7.242, 5.322], [6.136, 8.044, 7.843], [7.091, 1.838, 5.589], [7.814, 4.41, 14.041], [9.135, 4.276, 6.938], [0.604, 6.722, 5.809], [6.324, 7.329, 6.38], [3.176, 3.6, 8.574], [5.662, 4.313, 12.785], [2.06, 1.363, 13.285], [7.439, 2.41, 9.741], [7.843, 4.937, 8.956], [9.776, 2.42, 5.443], [7.44, 7.878, 10.061], [1.734, 8.37, 9.298], [1.421, 3.504, 6.608], [3.222, 7.095, 7.645], [10.476, 0.225, 12.516], [3.409, 7.758, 6.167], [8.639, 8.682, 7.774], [0.319, 3.807, 11.299], [4.869, 7.239, 5.658], [3.753, 8.515, 10.996], [10.0, 7.893, 5.544], [8.78, 8.806, 6.126], [2.503, 0.253, 10.787], [7.026, 10.352, 8.981], [4.133, 2.264, 11.911], [4.171, 3.89, 12.239], [1.759, 3.337, 10.7], [3.967, 4.683, 10.846], [5.224, 0.85, 6.998], [3.758, 9.966, 8.683], [7.787, 4.302, 11.497], [9.788, 3.568, 10.075], [0.204, 5.249, 5.189], [0.657, 6.54, 7.427], [2.891, 9.372, 9.924], [5.748, 2.313, 6.477], [9.001, 0.499, 10.446], [2.972, 7.526, 17.696], [3.268, 2.26, 19.342], [7.525, 2.282, 23.236], [5.54, 5.732, 15.94], [6.818, 5.822, 17.595], [4.4, 3.99, 19.174], [4.373, 7.572, 19.19], [9.698, 9.38, 14.853], [8.417, 0.404, 17.386], [2.275, 5.787, 23.23], [9.552, 7.476, 19.055], [9.967, 2.285, 23.179], [5.831, 2.291, 19.593], [7.527, 5.781, 23.231], [2.269, 9.286, 23.234], [9.921, 7.538, 21.222], [8.672, 7.534, 22.809], [7.619, 2.186, 15.648], [6.085, 9.282, 21.709], [0.518, 2.322, 19.55], [8.673, 0.531, 22.811], [0.359, 3.968, 17.441], [7.198, 4.029, 21.419], [5.541, 7.753, 17.533], [5.831, 0.587, 17.642], [3.419, 0.533, 22.809], [4.671, 0.532, 21.224], [7.2, 0.53, 21.423], [1.813, 2.276, 17.854], [4.672, 7.531, 21.222], [3.419, 7.535, 22.806], [3.421, 4.034, 22.811], [9.7, 0.497, 19.081], [5.821, 9.288, 19.566], [3.259, 5.789, 19.41], [0.836, 5.787, 21.703], [7.012, 9.248, 17.778], [5.79, 5.773, 19.381], [6.085, 5.781, 21.708], [7.199, 7.533, 21.421], [4.671, 4.032, 21.226], [9.922, 0.533, 21.223], [0.55, 9.273, 19.538], [9.968, 5.786, 23.176], [1.859, 5.803, 17.883], [6.871, 9.514, 15.722], [0.605, 0.536, 17.632], [1.949, 7.537, 21.415], [1.95, 0.536, 21.418], [3.291, 9.345, 19.391], [6.084, 2.279, 21.709], [7.028, 2.256, 17.716], [0.833, 9.287, 21.704], [8.529, 9.254, 19.244], [4.485, 0.57, 19.144], [9.963, 9.287, 23.178], [0.836, 2.285, 21.706], [2.274, 2.286, 23.235], [8.519, 2.292, 19.096], [0.46, 7.539, 17.518], [8.165, 4.208, 17.323], [2.554, 5.863, 15.701], [4.71, 9.282, 23.176], [8.672, 4.03, 22.806], [4.716, 2.282, 23.183], [4.718, 5.786, 23.182], [7.52, 9.282, 23.242], [1.95, 4.035, 21.419], [0.54, 5.751, 19.484], [9.594, 4.077, 19.08], [9.922, 4.031, 21.221], [1.887, 9.353, 17.918], [4.858, 2.163, 14.804], [3.134, 0.537, 17.525], [10.212, 1.723, 14.801], [6.645, 2.398, 13.76], [-0.048, 5.613, 14.873], [8.678, 8.879, 12.076], [2.302, 9.171, 15.825], [2.295, 2.43, 15.876], [6.091, 9.03, 11.976], [5.58, 3.722, 17.516], [4.41, 7.794, 13.584], [9.466, 3.792, 15.561], [1.487, 5.617, 13.612], [0.5, 7.884, 15.286], [3.302, 0.684, 15.29], [4.002, 4.03, 15.703], [1.568, 7.457, 13.464], [4.168, 7.437, 15.691], [8.4, 0.15, 15.308], [7.963, 0.74, 13.06], [8.486, 5.756, 19.302]]}, "notes_on_the_results": {"known_limit": "Where our DFT code holds a lanthanide's 4f shell in the core, it uses pslibrary's PAW files with an added f projector. That projector was set by agreement with VASP, so a repeat in VASP isn't wholly independent. "}, "run_times": ["melt and quench of 2 cells with the learned potential PET-MAD, 64 runs (165 atoms): 3,005 to 5,240 s each on 4 vCPUs (AMD EPYC).", "r²SCAN relaxation in our DFT code, 128 runs (165 atoms): 149 to 958 s each on 16 vCPUs (AMD EPYC, Intel Xeon).", "HSE06 single point in our DFT code, 4 runs (165 atoms): 611 to 1,019 s each on 16 vCPUs (AMD EPYC, Intel Xeon)."]}